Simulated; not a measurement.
{"formula": "MgSbS2Cl", "space_group": "C2/m", "property": "orbital make-up of the electronic states", "method": {"name": "r²SCAN+rVV10, with Löwdin's projections of the states", "program": "our DFT code", "known_error": "In our tests on 61 crystals, our DFT code and VASP agreed within 0.05 eV on a centre and 1 point on a share nine times in ten, but another choice of orbitals often changes a share by 10 to 60% of itself, and typically moves a centre by 0.1 eV, or by 0.3 for an early metal's d and 0.7 for a metal's p."}, "notes": ["Our DFT code projects the states on free atoms' orbitals, made orthogonal by Löwdin's method, and our own script averages over energy, so counts and shares are approximate.", "A shell's centre is the mean energy of the middle 80% of its filled states, over all its element's atoms, and its marks are the means around their 10% and 90% points. Its count includes its share of the bonds, so a formally empty shell has one too.", "Energies are from the valence-band top, and states are counted down to −17 eV. A shell may have gaps between its marks, so its centre is a mean and needn't be a level. Weight in a distant band can pull a mark far out, and the centre too.", "The shares of the highest filled and the lowest empty state are means over any states that are degenerate with them. Those within 0.3 eV can differ, since a flatter band nearby can outweigh that state.", "The rest of the states lies in shells that aren't named, such as most elements' outer s, or in no orbital, as between the atoms. Most metals' empty p shells aren't projected on, so their neighbours' counts and shares take in part of that weight.", "These states are calculated without spin–orbit coupling, which would split Sb 5p.", "The remaining notes are on the crystal's structure and ground state.", "The gap in r²SCAN+rVV10 is typically 20 to 30% too narrow, by our tests."], "caution": "The crystal's structure or ground state is in some doubt; see the notes after the results.", "values": {"filled_shells": {"Sb 5s": {"electrons_per_atom": 1.9, "centre_eV": -7.81, "lower_mark_eV": -13.3, "upper_mark_eV": -1.0}, "Sb 5p": {"electrons_per_atom": 2.3, "centre_eV": null, "lower_mark_eV": null, "upper_mark_eV": -1.3}, "S 3p": {"electrons_per_atom": 4.8, "centre_eV": -2.53, "lower_mark_eV": -5.4, "upper_mark_eV": -0.8}, "Cl 3p": {"electrons_per_atom": 5.7, "centre_eV": -2.42, "lower_mark_eV": -3.9, "upper_mark_eV": -1.4}}, "shares_within_0.3_eV_of_the_valence_band_top_percent": {"S 3p": 67, "Sb 5s": 14, "Sb 5p": 10, "Cl 3p": 6, "the rest": 3}, "shares_within_0.3_eV_of_the_conduction_band_bottom_percent": {"Sb 5p": 61, "S 3p": 17, "Cl 3p": 1, "Sb 5s": 1, "the rest": 19}, "shares_of_the_highest_filled_state_percent": {"S 3p": 62, "Sb 5p": 18, "Sb 5s": 12, "Cl 3p": 5, "the rest": 3}, "shares_of_the_lowest_empty_state_percent": {"Sb 5p": 64, "S 3p": 11, "Sb 5s": 3, "Cl 3p": 1, "the rest": 22}}, "structure": {"cell": {"a": 12.424, "b": 3.771, "c": 9.511, "beta": 89.71}, "sites": [["Mg", "2a", 0, 0, 0], ["Mg", "2c", 0, 0, 0.5], ["Sb", "4i", 0.2878, 0, 0.1959], ["S", "4i", 0.0756, 0, 0.7536], ["S", "4i", 0.3607, 0, 0.952], ["Cl", "4i", 0.3746, 0, 0.565]], "relaxed_in": "r²SCAN+rVV10", "starting_structure": "a calculated one, made by putting other elements into a structure from the Materials Project or the Crystallography Open Database and relaxing it with the learned potential PET-OMat"}, "ground_state": {"method": "r²SCAN+rVV10", "program": "our DFT code", "energy_above_hull_meV_per_atom": 7, "magnetic_order": "none"}, "notes_on_the_results": {"notes": ["Part of Sb 5p lies far down, among the s bands, which pull its lower mark down to −12.4 eV, and can pull its centre too, which comes out at −4.27 eV, so neither is given as a value.", "The remaining notes are on the crystal's structure and ground state.", "The crystal lies 7 meV per atom above another structure of this formula, one built by analogy with a form of CdSbS₂Cl, in space group Pnma."]}, "run_times": {"this_property": ["Our DFT code, r²SCAN+rVV10 single point with density of states (10 atoms, 147 k-points, 1,350-point k-mesh for the density of states): 34 s on 16 vCPUs (Intel Xeon)."]}}